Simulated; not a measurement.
{"guest": "Cu", "face": "NiAl(110)", "about": "Cu in place of Al, from the face inwards. That bears on whether it gathers at the face of a growing film of NiAl, or is buried in it. The face was cut from the crystal with a = 2.88 Å, with Al and Ni outermost.", "method": "Plane-wave PAW DFT in VASP 6.6.1, with its usual datasets at 450 eV. rev-vdW-DF2 made the structures, from the proposals of the learned potential PET-MAD. RPBE, BEEF-vdW and r²SCAN+rVV10 are single points on those, with all lengths scaled to each one's own lattice. The face is an ideal one, in a small cell with no other defect, and energies are electronic unless they say otherwise. The slab is Al36Ni36, 10.3 Å thick with its lowest 24 atoms held, in a cell of 0.70 nm² by 23.7 Å. Its k-mesh is 3×3 for structures and 4×4 shifted for energies, which are extrapolated from a Gaussian smearing of 0.2 eV, and have a dipole correction. The slab's runs have no spin, and each state was tested for a magnet from one start in rev-vdW-DF2. Against rev-vdW-DF2's, lengths are +1.3% in RPBE, +0.7% in BEEF-vdW, -0.7% in r²SCAN+rVV10. The guest is counted from solid Cu, and the atom that it replaces from solid Al, which needn't be in equilibrium with this compound.", "search": "One Al atom was replaced in each of 3 of its planes. At each site, PET-MAD relaxed 32 starts up to 1.5 Å off the site, and DFT the lowest one or two that stayed within 2.4 Å of it and left the other atoms on theirs. Any structure in which whole planes of the film had slid was set aside, even if lower, since these values are for the unfaulted film. The guest may be lower between the atoms, on top of the face, or where a neighbour has filled the site, none of which is sought here, and nor is any barrier.", "known_errors": ["Our check against measurements, mostly quoted ones, had only lone atoms in pure metals, with no halogen and only two on a lattice site. It added the interstitials' zero-point energies. For the deepest H's energy against the enthalpy of solution in the bulk, in 14 cases (H), rev-vdW-DF2 was off by a mean 0.11 eV (24% of their mean size), and by 21% in the changes between them, which met our mark. The first figure is 42% in RPBE, 52% in BEEF-vdW and 23% in r²SCAN+rVV10. For the face's state against the deepest, beside the enthalpy of segregation, in 15 cases (C, S, Si and H), rev-vdW-DF2 was off by a mean 0.29 eV (23% of their mean size), and by 56% in the changes between them, which missed our mark. The first figure is 25% in RPBE, 25% in BEEF-vdW and 30% in r²SCAN+rVV10. Those on a lattice site were off by 0.70 eV (50%) and 0.75 eV (79%), against measurements that we had marked beforehand as weak.", "In random samples, the differences between a case's states and tops moved by a mean 0.01 eV (1% of their mean size) and at most 0.10 eV, in 174 cases, with two more k-points each way in rev-vdW-DF2. Lone atoms' formation energies then moved by a mean 0.01 eV (1% of their mean size) and at most 0.14 eV, in 171 cases. The Bader charges' grid wasn't tested.", "Our DFT code, a second code with its own datasets, differed on the energies between states and tops by a mean 0.02 eV (1% of their mean size) and at most 0.14 eV, in 122 cases, and in r²SCAN+rVV10 by a mean 0.02 eV (1% of their mean size) and at most 0.15 eV, in 122 cases. It didn't repeat the formation energies.", "On lattice sites, a larger slab moved those differences in rev-vdW-DF2 by a mean 0.11 eV (13% of their mean size) and at most 0.53 eV, in 18 cases, and the formation energies by a mean 0.09 eV (5% of their mean size) and at most 0.59 eV, in 20 cases.", "Between the atoms, a larger slab moved those differences in rev-vdW-DF2 by a mean 0.08 eV (4% of their mean size) and at most 0.37 eV, in 9 cases, and the formation energies by a mean 0.05 eV (4% of their mean size) and at most 0.20 eV, in 9 cases.", "With three times the starts, on the same potential, 1 of 119 states and 1 of 15 tops were new or over 0.05 eV lower."], "sites": [{"site_under_the_outermost_atoms_Å": 0.0, "the_guest_lies": "in the site", "formation_energy_eV": {"rev-vdW-DF2": 1.33, "RPBE": 1.18, "BEEF-vdW": 1.19, "r²SCAN+rVV10": 1.5, "range": "0.32 eV, 25% of their mean size", "signs": "agree"}, "energy_over_that_at_4.2_Å_eV": {"rev-vdW-DF2": 0.25, "RPBE": 0.13, "BEEF-vdW": 0.1, "r²SCAN+rVV10": 0.3, "range": "0.20 eV, 103% of their mean size", "signs": "agree"}, "in_rev-vdW-DF2": {"move_off_the_site_Å": 0.12, "height_over_the_clean_face's_outermost_atoms_Å": -0.12, "nearest_neighbours_Å": {"Ni": [2.52, 2.52, 2.55, 2.55, 2.55, 2.55], "Al": [2.82, 2.82, 2.83, 2.83]}, "bader_charge_e": -0.11, "largest_move_of_a_film_atom_Å": 0.06, "it_and_its_neighbours_Å": "Cu 0.00 0.00 -0.12; Ni 0.48 -1.38 -2.17; Ni -0.48 1.38 -2.17; Ni 2.44 -0.71 -0.20; Ni -2.44 0.71 -0.20; Ni -1.46 -2.09 -0.20; Ni 1.46 2.09 -0.20; Al 1.90 0.67 -2.09; Al -1.90 -0.67 -2.09; Al -0.94 2.66 -0.01; Al 0.94 -2.66 -0.01"}}, {"site_under_the_outermost_atoms_Å": 2.1, "the_guest_lies": "in the site", "formation_energy_eV": {"rev-vdW-DF2": 1.24, "RPBE": 1.21, "BEEF-vdW": 1.24, "r²SCAN+rVV10": 1.37, "range": "0.16 eV, 13% of their mean size", "signs": "agree"}, "energy_over_that_at_4.2_Å_eV": {"rev-vdW-DF2": 0.16, "RPBE": 0.16, "BEEF-vdW": 0.15, "r²SCAN+rVV10": 0.17, "range": "0.02 eV, 13% of their mean size", "signs": "agree"}, "in_rev-vdW-DF2": {"move_off_the_site_Å": 0.06, "height_over_the_clean_face's_outermost_atoms_Å": -2.19, "nearest_neighbours_Å": {"Ni": [2.45, 2.45, 2.5, 2.5, 2.52, 2.52, 2.52, 2.52], "Al": [2.79, 2.79, 2.85, 2.85, 2.93, 2.93]}, "bader_charge_e": -0.11, "largest_move_of_a_film_atom_Å": 0.07, "it_and_its_neighbours_Å": "Cu 0.00 0.00 -2.19; Ni 0.48 -1.37 -0.22; Ni -0.48 1.37 -0.21; Ni -0.49 1.39 -4.20; Ni 0.49 -1.39 -4.20; Ni -2.42 0.69 -2.14; Ni 2.42 -0.69 -2.14; Ni 1.46 2.06 -2.14; Ni -1.46 -2.06 -2.14; Al -1.88 -0.66 -4.14; Al 1.88 0.66 -4.14; Al -0.95 2.68 -2.14; Al 0.95 -2.68 -2.14; Al 1.89 0.67 -0.06; Al -1.90 -0.67 -0.06"}}, {"site_under_the_outermost_atoms_Å": 4.2, "the_guest_lies": "in the site", "formation_energy_eV": {"rev-vdW-DF2": 1.08, "RPBE": 1.05, "BEEF-vdW": 1.09, "r²SCAN+rVV10": 1.2, "range": "0.15 eV, 14% of their mean size", "signs": "agree"}, "in_rev-vdW-DF2": {"move_off_the_site_Å": 0.02, "height_over_the_clean_face's_outermost_atoms_Å": -4.18, "nearest_neighbours_Å": {"Ni": [2.52, 2.52, 2.52, 2.52, 2.53, 2.53, 2.53, 2.53], "Al": [2.81, 2.81, 2.84, 2.84, 2.84, 2.84]}, "bader_charge_e": -0.13, "largest_move_of_a_film_atom_Å": 0.06, "it_and_its_neighbours_Å": "Cu 0.00 0.00 -4.18; Ni 0.49 -1.38 -2.13; Ni -0.49 1.39 -6.24; Ni -0.49 1.38 -2.13; Ni 0.49 -1.39 -6.24; Ni -2.43 0.69 -4.16; Ni 2.43 -0.69 -4.16; Ni -1.46 -2.07 -4.16; Ni 1.46 2.07 -4.16; Al -1.88 -0.66 -6.17; Al 1.88 0.66 -6.17; Al -0.94 2.67 -4.17; Al 0.94 -2.67 -4.17; Al -1.88 -0.66 -2.17; Al 1.88 0.66 -2.17"}}], "run_times": ["rev-vdW-DF2 single points on a crystal at several volumes in VASP, 3 runs (1 to 2 atoms): 364 to 406 s each on 16 vCPUs (AMD EPYC).", "RPBE single points on a crystal at several volumes in VASP, 3 runs (1 to 2 atoms): 19 to 28 s each on 16 vCPUs (AMD EPYC).", "BEEF-vdW single points on a crystal at several volumes in VASP, 3 runs (1 to 2 atoms): 333 to 385 s each on 16 vCPUs (AMD EPYC).", "r²SCAN+rVV10 single points on a crystal at several volumes in VASP, 3 runs (1 to 2 atoms): 81 to 100 s each on 16 vCPUs (AMD EPYC).", "a search with the learned potential PET-MAD, 4 runs (72 atoms): 48 to 54 s each on 16 vCPUs (AMD EPYC).", "rev-vdW-DF2 relaxation of a slab in VASP, with the learned potential PET-MAD choosing the steps, 5 runs (72 atoms): 514 to 826 s each on 16 vCPUs (AMD EPYC).", "rev-vdW-DF2 single point on a slab in VASP, with Bader's charges by critic2, 4 runs (72 atoms): 434 to 708 s each on 16 vCPUs (AMD EPYC, Intel Xeon).", "RPBE, BEEF-vdW and r²SCAN+rVV10 single points on a slab in VASP, 4 runs (72 atoms): 2,386 to 5,606 s each on 16 vCPUs (AMD EPYC, Intel Xeon).", "rev-vdW-DF2 test for spin in VASP, 4 runs (72 atoms): 1,184 to 1,972 s each on 16 vCPUs (AMD EPYC)."]}